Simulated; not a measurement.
{"formula": "TlCl", "space_group": "Pm-3m", "property": "the elastic constants, and the bulk, shear and Young's moduli", "method": {"name": "small strains, starting from the crystal as relaxed in revTPSS", "program": "VASP 6.6.1", "run_in": "revTPSS", "as_run": ["VASP strained the relaxed crystal, in revTPSS."], "in_general": "The cell is strained slightly along each independent direction, its atoms are relaxed, and the elastic constants are read from the stresses, in the ground state's own method and magnetic order. The moduli are Hill's means for a dense polycrystal at 0 K. They say how a perfect crystal gives at first, and nothing of when it yields or breaks. Our DFT code, VASP or ABINIT gives the forces and stresses, and our own scripts fit the constants to them. Outside our DFT code they also relax the atoms, and they correct VASP's stress for its cutoff."}, "notes": ["VASP strained the relaxed crystal, in revTPSS."], "structure": {"cell": {"a": 3.81}, "sites": [["Tl", "1a", 0, 0, 0], ["Cl", "1b", 0.5, 0.5, 0.5]], "relaxed_in": "revTPSS", "starting_structure": "a measured one from the Crystallography Open Database"}, "values": {"bulk_modulus_in_GPa": 27, "shear_modulus_in_GPa": 12, "Young's_modulus_in_GPa": 32}, "notes_on_the_results": {"notes": ["Elastic constants in GPa (atoms relaxed under strains of about 1%): C₁₁ = 44.8, C₁₂ = 18.1, C₄₄ = 11.8.", "A polycrystal, by Hill's mean: bulk modulus 27.0 GPa, shear modulus 12.4 GPa, Young's modulus 32.2 GPa, Poisson's ratio 0.30."]}, "run_times": {"this_calculation": ["The learned potential PET-OMat, finite-difference Hessian to precondition DFT's relaxation, 2 runs (2 atoms): 1 s each on 4 vCPUs (AMD EPYC).", "VASP, revTPSS relaxation in a fixed cell for the elastic constants, 2 runs (2 atoms, 500 k-points, 1 step): 50 to 53 s each on 4 vCPUs.", "Together these used 7.0 vCPU-minutes."]}}